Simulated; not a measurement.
{"formula": "Ce2Mg17Ru4", "space_group": "I-42m", "property": "relaxed structure and formation energy", "method": {"name": "r²SCAN", "program": "dft", "known_error": "On alloys and other crystals with few anions or none in our tests, it missed measured formation enthalpies by 0.05 eV per atom and volumes by 1.5% on average. Its competing phases and elements may have used any of our builds. Put on one zero, their energies agreed within 0.13 meV per atom in nine of ten, but about one magnetic run in fifty ended in another state."}, "notes": ["A learned potential took the relaxation's first steps, and DFT finished it. No distortion of lower symmetry was looked for, except any that an order of spins or orbitals brings, so the crystal may be unstable against one.", "The hull is built from a list of measured and predicted phases of these elements, in the same method. Most of those were relaxed by a learned potential and then loosely by DFT, which in a few left the potential's cell as it was.", "In our tests the cohesive energies of 22 transition metals missed by 0.4 eV per atom on average, and a compound carries its elements' errors in proportion.", "The states at the Fermi level are averaged over about 0.1 eV.", "A label such as Mg1 counts that element's sites, in the structure's order.", "The formation energy is relative to fcc Ce, hcp Mg and hcp Ru.", "Our list of phases has no other structure of this formula, so none was compared.", "r²SCAN leaves the 4f electron of trivalent Ce at the Fermi level, which can make an insulator a metal. A partly filled 4f shell has several states in r²SCAN, and a calculation can end in one that is up to 0.1 eV per atom above the lowest."], "values": {"formation_energy_eV_per_atom": -0.199, "energy_above_hull_meV_per_atom": 0, "cohesive_energy_eV_per_atom": 2.9, "band_gap_eV": 0.0, "states_at_fermi_level_per_eV_per_atom": 0.44, "unenhanced_sommerfeld_coefficient_mJ_per_K2_per_mol_of_atoms": 1.05, "density_g_per_cm3": 3.76, "volume_Å3_per_atom": 21.09, "magnetic_order": "none", "dimensions_of_bonding": 3, "is_polar": false, "nearest_neighbours_Å": {"Ce–Ru": 2.27, "Mg–Ru": 2.77, "Mg–Mg": 2.9}, "neighbours": {"Ce": "2 Ru at 2.27 Å (170° apart), 1 Ce at 2.92 Å and 9 Mg (4 at 3.40, 4 at 3.53 and 1 at 3.56 Å)", "Mg1": "12 Mg (4 at 3.09 and 8 at 3.53 Å) and 2 Ce at 3.56 Å", "Mg2": "2 Ru at 2.81 Å, 9 Mg at 2.90 to 3.55 Å and 2 Ce at 3.53 Å", "Mg3": "2 Ru at 2.77 and 2.89 Å and 9 Mg at 2.90 to 3.32 Å", "Mg4": "2 Ru at 2.83 and 2.90 Å, 10 Mg at 3.00 to 3.55 Å and 1 Ce at 3.40 Å", "Ru": "1 Ce at 2.27 Å and 8 Mg at 2.77 to 2.90 Å"}, "lowest_mixture_of_other_formulas": [{"formula": "CeMg5Ru2", "space_group": "P4_2/ncm", "share_of_atoms": 0.696, "formation_energy_eV_per_atom": -0.258, "structure_is_from": "the Materials Project"}, {"formula": "Mg", "share_of_atoms": 0.304}], "energy_above_that_mixture_meV_per_atom": -20}, "structure": {"cell": {"a": 9.832, "c": 10.036}, "sites": [["Ce", "4e", 0, 0, 0.3545], ["Mg", "2a", 0, 0, 0], ["Mg", "8g", 0.3264, 0, 0.5], ["Mg", "8i", 0.2163, 0.2163, 0.0691], ["Mg", "16j", 0.0538, 0.2973, 0.8106], ["Ru", "8i", 0.1627, 0.1627, 0.3353]], "relaxed_in": "r²SCAN", "before_relaxation": {"source": "a calculated one from the Materials Project", "space_group": "I-42m", "cell": {"a": 9.873, "c": 10.056}, "sites": [["Ce", "4e", 0, 0, 0.3532], ["Mg", "2a", 0, 0, 0], ["Mg", "8g", 0.3241, 0, 0.5], ["Mg", "8i", 0.2159, 0.2159, 0.0683], ["Mg", "16j", 0.0527, 0.3, 0.8107], ["Ru", "8i", 0.1654, 0.1654, 0.3346]]}}, "notes_on_the_results": {"notes": ["The relaxed crystal is itself among the listed phases, one from the Materials Project, and the Materials Project or the COD lists a sample in its space group.", "No moments survive from a start with parallel spins."]}, "run_times": {"relaxation_and_ground_state": ["The learned potential PET-MAD, first guess at the structure, which DFT may not use (23 atoms): 12 s on 4 vCPUs (Intel Xeon).", "r²SCAN single point, 2 runs (23 atoms): 15 s (4×4×4 k-mesh, light settings) and 44 s (3×3×3 k-mesh, spin-polarised) on 4 vCPUs (AMD EPYC).", "r²SCAN single point, 2 runs (23 atoms): 18 s (192 k-points) and 18 s (4×4×4 k-mesh, spin-polarised, light settings) on 16 vCPUs (AMD EPYC).", "r²SCAN relaxation (23 atoms, 5×5×5 k-mesh, 5 steps): 24 s on 16 vCPUs (AMD EPYC).", "r²SCAN single point with band energies (23 atoms, 5×5×5 k-mesh, bands at 59 k-points): 31 s on 16 vCPUs (AMD EPYC).", "Together these used 29 vCPU-minutes."]}}